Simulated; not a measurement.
{"formula": "CaLa2MgCo", "space_group": "P4/mmm", "property": "Bader charges", "method": {"name": "r²SCAN, with Bader's analysis of the density", "program": "our DFT code", "known_error": "In our tests on over 100 crystals, our DFT code's and VASP's mean charges of an element differed by 0.01 e in the median, and by about 0.3 e at most, in perchlorates, where our DFT code's match a calculation with all the electrons."}, "notes": ["A Bader charge is not an oxidation state: in a salt it's usually smaller, and in an alloy it also counts how the atoms share the space.", "Our own script averages the atoms' charges, and gives any maximum of the density on a bond between two like atoms of a non-metal or metalloid to those atoms.", "Electrons between the atoms, as in an electride, count as an atom's unless the density has a maximum there.", "The remaining notes are on the crystal's structure and ground state.", "r²SCAN puts the magnetic metals Cr, Fe and Co too low in energy beside many of their compounds, so one that has been made can seem unstable, most of all where that element is among its competing phases."], "structure": {"cell": {"a": 5.308, "c": 5.38}, "sites": [["Ca", "1a", 0, 0, 0], ["La", "2e", 0, 0.5, 0.5], ["Mg", "1c", 0.5, 0.5, 0], ["Co", "1d", 0.5, 0.5, 0.5]], "relaxed_in": "r²SCAN", "starting_structure": "a calculated one from the Alexandria database"}, "values": {"mean_charges_e": {"Ca": 0.92, "La": 0.57, "Mg": 0.72, "Co": -2.6}, "mean_basin_volumes_Å3": {"Ca": 23.1, "La": 33.5, "Mg": 19.9, "Co": 39.2}, "electrons_outside_the_atoms_per_formula_unit": 0.19}, "ground_state": {"method": "r²SCAN", "program": "our DFT code", "energy_above_hull_meV_per_atom": 88, "magnetic_order": "none"}, "notes_on_the_results": {"notes": ["The density has maxima away from the nuclei, whose 0.19 electrons per formula unit belong to no atom."]}, "run_times": {"this_property": ["Our DFT code, r²SCAN single point with Bader charges (5 atoms, 588 k-points): 33 s on 4 vCPUs (AMD EPYC)."]}}